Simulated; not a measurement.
{"formula": "Al4GeO8", "space_group": "C2/m", "property": "point defect", "of": {"defect": "Sb on Ge's site"}, "method": {"name": "HSE06 supercell at one k-point, with the atoms held where r²SCAN left them after a search in PBEsol, and corrected for its size", "program": "VASP 6.6.1, with our DFT code for the band gap and the permittivities, and pydefect 0.10.1 for the correction"}, "notes": ["Charges from +1 to −1 were calculated, in a supercell of 104 atoms whose images lie 10.8 Å apart. There, at one mean-value k-point, away from Γ, VASP relaxed eleven defect structures with PBEsol, and then, with r²SCAN, the best at each charge that the defect held. A relaxation stops, often at its first step in the second functional, once it is predicted to gain under 4 meV more in the first or 8 meV in the second, and that gain is counted. One that runs out of steps may have up to 50 meV left. The size correction (after Kumagai and Oba) uses a static permittivity of 7.5 to 9.0 by axis.", "Only the nearest neighbours are listed, so longer bonds may be left out.", "The remaining notes are on the crystal's structure and ground state.", "The gap in r²SCAN is typically 20 to 30% too narrow, by our tests."], "caution": "Some of these results are doubtful; see the notes after them.", "structure": {"cell": {"a": 11.731, "b": 2.911, "c": 9.144, "beta": 124.61}, "sites": [["Al", "4i", 0.2396, 0, 0.6357], ["Al", "4i", 0.4622, 0, 0.2856], ["Ge", "2a", 0, 0, 0], ["O", "4i", 0.1072, 0, 0.69], ["O", "4i", 0.1651, 0, 0.2205], ["O", "4i", 0.3557, 0, 0.5403], ["O", "4i", 0.4386, 0, 0.0773]], "relaxed_in": "r²SCAN", "starting_structure": "a calculated one, made by putting other elements into a structure from the Materials Project or the Crystallography Open Database and relaxing it with the learned potential PET-OMat"}, "values": {"host_band_gap_eV": 5.95, "stable_charges": [1, -1], "transition_levels": [{"charges": "+1/-1", "above_valence_band_eV": 4.72, "below_conduction_band_eV": 1.23}]}, "ground_state": {"method": "r²SCAN", "program": "our DFT code", "energy_above_hull_meV_per_atom": 16, "magnetic_order": "none"}, "notes_on_the_results": {"notes": ["VASP then ran HSE06 on three of the defect's structures and on the perfect cell, with the atoms held. Those are the states that were stable in r²SCAN or might become so, and the hybrid hasn't tested any other charge. The valence-band top is the perfect cell's highest level, moved by r²SCAN's step from its k-point to the true top, and the gap of 5.9 eV is HSE06's by our DFT code.", "As the Fermi level rises through the gap, the defect's charge goes from +1 to −1. (+1/−1) lies 4.72 eV above the valence-band top and 1.23 eV below the conduction-band bottom. It takes more than one electron at once (negative U), and there the charge 0 lies 0.16 eV higher.", "Counting from the valence-band top, the study from r²SCAN's energies, in the same gap, has (+1/−1) at 4.75 eV.", "At a charge of +1, it has 6 O at 1.92 to 1.99 Å, where Ge had 6 O at 1.84 to 1.93 Å. At a charge of −1, it has 6 O at 2.04 to 2.33 Å, where Ge had 6 O at 1.84 to 1.93 Å, and lies 0.3 Å off the site.", "HSE06 often makes so wide a gap too narrow, by a few tenths of an eV or, in the widest, by over 2 eV, so levels may lie further from one edge or both than is given, and one just inside the true gap may be missed."], "on_the_method": {"known_error": "Twenty donors' levels were 0.13 eV from measured ones on average, but the eight deeper than 0.1 eV were 0.3 off and the worst 1.2."}}, "run_times": {"this_property": ["Our DFT code, r²SCAN single point (13 atoms, 80 k-points): 5 s on 4 vCPUs (Intel Xeon).", "Our DFT code, HSE06 single point with band energies (13 atoms, 48 k-points, bands at 1 k-point): 23 s on 16 vCPUs (Intel Xeon).", "Our DFT code, r²SCAN single point with band energies (13 atoms, 144 k-points, bands at 4 k-points): 9 s on 4 vCPUs (Intel Xeon Platinum 8488C).", "Our DFT code, r²SCAN DFPT Γ-point phonons, permittivity and Born charges with their ground state (13 atoms, 80 k-points, further k-points of its own for the field's response): 13 s on 16 vCPUs (AMD EPYC).", "pydefect, finite-size charge corrections, 12 runs: 1 to 3 s each on 4 vCPUs (AMD EPYC), summing to 21 s.", "Its runs, timed or not, include those on the perfect crystal, and the semilocal search for the defect's structures."]}}